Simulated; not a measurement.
{"material": "amorphous Ta₅₆Ga₃₀Hf₁₄ oxide", "nominal_atomic_percent": {"Ga": 9.58, "Hf": 4.47, "O": 68.05, "Ta": 17.89}, "how_its_cells_were_made": "The learned potential PET-MAD-S 1.6 cooled 6 melts of about 100 atoms (starting temperature 4100 to 4500 K) at 90 to 98 K/ps, with its pressure corrected to DFT's, to 45% of their starting temperature, and then to 300 K in a few ps. VASP, in r²SCAN+rVV10 without spin, then relaxed each glass's atoms and volume at 0 K. Springs kept the hot anions from pairing. So fast a quench leaves more disorder than a real glass has, and the composition may really crystallise or unmix.", "cell": "Number 3 of 6. One cell's values scatter about the glass's.", "atoms_in_the_cell": {"Ga": 10, "Hf": 4, "O": 68, "Ta": 18}, "structure": {"method": "A learned potential's quench, last relaxed in r²SCAN+rVV10 by our DFT code.", "cubic_cell_side_angstrom": 11.039, "positions_angstrom": {"Ga": [[7.24, 10.55, 0.04], [8.36, 0.76, 8.94], [7.73, 3.42, 8.2], [4.86, 2.84, 3.78], [11.03, 2.37, 5.08], [2.39, 8.65, 7.78], [8.01, 2.47, 0.47], [2.55, 3.34, 5.89], [10.9, 2.9, 8.13], [5.87, 10.65, 3.93]], "Hf": [[9.94, 4.47, 1.99], [10.68, 0.77, 0.29], [4.82, 1.15, 1.13], [2.98, 9.2, 2.69]], "O": [[7.01, 11.02, 5.31], [9.08, 6.56, 6.17], [8.2, 7.56, 9.25], [3.8, 4.42, 9.59], [3.65, 10.94, 2.12], [9.34, 10.57, 7.63], [5.54, 1.26, 3.23], [1.15, 3.81, 9.02], [5.45, 9.35, 7.19], [5.92, 4.2, 3.31], [3.09, 7.88, 6.22], [8.02, 1.72, 7.31], [2.09, 8.49, 1.02], [9.75, 10.3, 4.83], [2.97, 5.03, 6.99], [9.28, 1.92, 4.91], [9.48, 4.03, 7.6], [9.91, 10.87, 2.01], [9.14, 7.92, 3.7], [1.17, 1.03, 1.69], [7.05, 10.47, 9.17], [6.36, 6.42, 0.24], [11.03, 3.22, 3.27], [2.9, 2.31, 7.46], [3.58, 2.12, 10.65], [2.45, 4.5, 4.29], [6.84, 6.54, 2.77], [6.73, 7.75, 5.15], [1.82, 1.95, 4.63], [3.61, 2.71, 2.31], [0.88, 9.48, 7.25], [10.27, 1.58, 9.25], [11.02, 7.51, 10.15], [1.06, 9.52, 3.4], [8.99, 11.0, 10.63], [5.61, 3.51, 7.79], [4.17, 5.35, 1.49], [0.53, 3.8, 6.16], [7.26, 5.01, 9.01], [5.23, 10.53, 11.01], [5.37, 8.2, 9.62], [4.53, 9.42, 4.44], [2.64, 7.27, 3.43], [5.42, 3.37, 0.63], [0.21, 1.38, 6.9], [7.7, 8.77, 0.51], [9.86, 2.6, 0.82], [0.68, 6.38, 5.39], [9.22, 5.99, 0.53], [4.45, 3.33, 5.46], [7.65, 2.36, 9.73], [3.28, 10.0, 8.62], [4.57, 8.23, 1.76], [5.57, 6.52, 7.54], [6.77, 9.57, 2.76], [10.37, 8.32, 1.38], [9.06, 5.13, 3.64], [0.64, 10.68, 9.9], [2.57, 7.22, 8.85], [1.6, 3.66, 1.19], [5.06, 0.94, 8.64], [0.4, 6.08, 8.05], [7.87, 4.06, 1.39], [2.09, 5.67, 10.83], [0.37, 5.88, 1.96], [7.03, 4.98, 5.65], [6.93, 1.08, 1.01], [4.57, 6.2, 5.15]], "Ta": [[8.15, 6.57, 4.49], [5.4, 4.91, 6.37], [10.55, 5.49, 6.6], [5.04, 8.16, 5.86], [6.11, 4.86, 1.61], [8.66, 0.46, 5.88], [1.02, 7.06, 0.67], [9.29, 7.65, 10.91], [1.67, 2.44, 2.69], [4.19, 2.52, 8.73], [2.19, 5.41, 8.77], [10.28, 9.49, 3.16], [5.1, 9.99, 9.07], [3.33, 4.05, 0.47], [2.52, 6.26, 4.91], [6.56, 6.69, 9.31], [0.11, 10.9, 8.11], [6.34, 8.07, 1.75]]}}, "density": {"method": "The volume that VASP's r²SCAN+rVV10 gave after the learned potential's quench.", "known_error": "It was 4% from the measured density (root mean square) in 45 oxide glasses and dense films.", "g_per_cm3": 7.1}, "thermal_conductivity": {"method": "Calculated by the harmonic theory of Allen and Feldman, in r²SCAN+rVV10 without spin, by our plane-wave PAW DFT code. That relaxed the cell's atoms again at its volume, to 0.003 eV/Å, and found its force constants by perturbation theory, at 500 eV and Γ. They were interpolated to 4×4×4 wavevectors, with the long-ranged forces of the Born charges. A mode's diffusivity sums its couplings to the others by the heat flux, and we gave that sum's delta function a Gaussian's standard deviation of 1.1 meV, which is four spacings of the lower half of the modes. The modes have Bose–Einstein statistics, and the structure is frozen at every temperature. Anharmonicity, the long free paths of sound waves, any electrons' heat and a film's interfaces are left out.", "known_error": "It usually reads low, and it failed its check on films. For about 55 bulk oxide glasses at room temperature, it gave a median 0.8 of the measured value, and 0.65 to 1.1 for eight in ten. About a quarter of those were measured as diffusivities, which we multiplied by our own heat capacities. For 19 oxide and nitride films the median was 0.8 too, but that range was 0.5 to 1.6, and it predicted the changes between one laboratory's films no better than assuming none. In–Zn and In–Ga–Zn oxides read 0.45 to 0.75, and no oxide of Hf or Zr could be checked. Other temperatures are nearly unchecked, and the cold values can be much lower still, as Si₃N₄'s was at 100 K.", "at_300_k_w_per_m_k": 0.663, "along_x_y_and_z_at_300_k_w_per_m_k": [0.65, 0.693, 0.644], "by_temperature_w_per_m_k": {"100 K": 0.356, "150 K": 0.472, "200 K": 0.556, "250 K": 0.617, "300 K": 0.663, "400 K": 0.722, "500 K": 0.757, "600 K": 0.778}}, "dielectric_response": {"method": "Perturbation theory in r²SCAN+rVV10 by our DFT code, on a shifted 2×2×2 mesh, with the ions' part from the harmonic modes at Γ. One soft mode can dominate that part in a cell.", "known_error": "These weren't themselves checked against measurements. In 356 oxide cells both constants were a median 2% above those of a method in VASP, whose static constant erred by about 25% against measured oxides. That one was 1.6 to 1.8 times too high for five of nine films with much La or Zr, and only 0.4 to 0.6 of the four highest measured constants, those of Nb₂O₅, SrTa₂O₆, LaLuO₃ and a bismuth borate.", "electronic_dielectric_constant": 3.93, "static_dielectric_constant": 15.9, "mean_born_charges_e": {"Ga": 3.2, "Hf": 5.51, "O": -2.28, "Ta": 5.6}}, "run_times": ["r²SCAN+rVV10 relaxation, perturbation theory with a field and Allen–Feldman sums in our DFT code (100 atoms): 613 s on 16 vCPUs (AMD EPYC)."]}